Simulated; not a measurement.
{"material": "amorphous SiO₂/largely crystalline HfO₂ with an oxide layer of Lu, at 3.6×10¹⁴ cations/cm²", "family": "thinner and thicker dipole layers between amorphous silica and largely crystalline hafnia", "design": {"dopant": "Lu", "codopant": null, "share": 50, "cations": 4}, "added_cations_1e14_per_cm2": {"Lu": 3.63}, "method": "Learned potentials made this structure. NEP89 quenched the two films, and PET-MAD relaxed them, and then, with every mass set to 25 u, melted the middle of the stack at 5000 K, held it at 3200 K for 4.5 ps, cooled it to 1400 K in 9 ps and then to 100 K, and relaxed it. r²SCAN at 500 eV (PAW, Γ point, dipole correction) then relaxed it for up to 12 steps, towards 0.12 eV/Å. Atoms tagged 0 stayed where the potentials put them, and those tagged 2 moved as one body. The undoped stacks' and crystalline oxides' values were calculated beforehand in the DFT code, with the same PAW files. A threshold shift is the vacuum step of a blank, which is the same stack with a layer of HfO₂, less this stack's. The blank's layer has as many cations as this one. What HSE06 adds to the blank is taken from a blank with eight. No cell was tested for whether bonds still join the silica to the hafnia.", "check_against_measurements": "At this dose the method failed its check. With La, Al and Y, mean shifts from the blank were 0.165 V off, where predicting no shift gives 0.166, though the three came out in the measured order. From the stack with no layer, which wasn't the check's zero, they were 0.05 V off. The measured values were interpolated or scaled from other doses, and the other elements and quantities are unchecked at this one. No measured shift was compared for Lu.", "limits": "There is no silicon channel, gate metal or fixed charge, and the layer was put at the interface by hand. The potentials have no explicit long-range electrostatics. PET-MAD's energies favour large dipoles more than r²SCAN's do, so it probably exaggerates differences between layers. The slab's free faces can set its gap. The melt's height is fixed by an assumed volume for each oxide, which the added thickness mostly repeats.", "note": "This is one small glass. Its step scatters from glass to glass by 0.6 to 1.2 V, depending on the layer, so only the mean of many is a prediction. A state's shares are as the DFT code divides it among the atoms, and another division would give other shares.", "zero_of_the_shifts": "The blank only adds HfO₂ to HfO₂, which should shift nothing, yet its vacuum step lies 0.21 ± 0.05 V from that of the stack with no layer, for an unknown cause. So the zero of these shifts is unsure by about that much, and those from the blank were mostly more negative than the measured ones. This layer's mean shift is negative from the blank and positive from the stack with no layer, so the calculation doesn't show which way it moves a threshold.", "threshold_shift_of_all_cells_V": {"mean": -0.047, "standard_error": 0.087, "cells": 128, "mean_from_the_stack_with_no_layer": 0.166}, "r2SCAN": {"vacuum_step_hafnia_less_silica_eV": -2.399, "slab_gap_eV": 3.461, "highest_filled_state_shares": {"Si": 0.03, "O": 0.93, "Hf": 0.0, "Lu": 0.03}, "lowest_empty_state_shares": {"Si": 0.0, "O": 0.39, "Hf": 0.6, "Lu": 0.01}, "threshold_shift_V": 0.46, "largest_force_left_eV_per_angstrom": 0.08, "dopants": {"Lu": {"effective_coordination_number": 5.09, "oxygen_bond_angstrom": 2.203, "share_of_its_oxygens_on_Si": 0.58, "share_of_its_oxygens_on_Hf": 0.58}}, "Si_O_Si_bridges": 41, "oxygens_on_one_Si": 14, "O_O_bonds": 0}, "structure_from_the_learned_potentials": {"cell_angstrom": [10.5, 10.5, 28.0], "elements": "Si O O Si O O O O O O O O O O Si O O O O Si O Si O Si O O O Si O O Si O Si Si O O O O O Si O O Si Si Si Si Si O O O O O O Si Si O O O Si Si Si Si O O O O O O Si Si O O O O O Hf O O Hf Hf O O O Hf Hf O Hf O Hf O O Hf O O O O O O O O O O Hf Hf O Hf O Hf Hf Hf O O Hf O O O O O O O O Hf O O O O O O Hf O O Hf O Hf Hf O Hf O Hf Hf Hf O O O O O O Lu Lu O Lu O Lu O", "tags": "0110000011001011011111110101001001100110111010111110011011000011000001101222211212122212221112222212212111211111211122111211212112221111222121221111111111", "positions_angstrom": [[5.218, 5.362, 8.109], [2.299, 7.414, 13.694], [8.556, 3.603, 9.501], [4.324, 3.213, 6.22], [1.137, 1.319, 6.036], [6.629, 0.207, 6.239], [0.399, 10.289, 8.19], [4.559, 6.758, 7.55], [3.302, 3.564, 10.029], [2.816, 2.273, 12.43], [2.836, 3.386, 5.578], [2.194, 7.564, 6.766], [0.717, 8.374, 10.267], [7.838, 1.337, 8.356], [1.768, 3.333, 9.457], [9.106, 6.158, 10.06], [4.456, 1.588, 6.349], [8.8, 8.882, 9.579], [6.814, 7.409, 10.61], [0.053, 1.009, 13.442], [5.22, 5.282, 9.717], [4.209, 9.992, 9.563], [3.184, 0.433, 10.412], [6.826, 2.627, 12.302], [0.028, 6.51, 5.618], [9.108, 0.38, 13.271], [10.154, 7.907, 7.771], [3.294, 6.454, 12.815], [5.563, 3.87, 5.344], [4.366, 4.037, 7.643], [9.397, 4.019, 13.466], [4.326, 9.26, 6.398], [7.028, 4.199, 6.046], [9.571, 4.848, 9.222], [8.986, 7.779, 11.995], [3.38, 8.829, 8.762], [7.637, 2.713, 6.254], [5.153, 9.37, 10.724], [5.519, 3.494, 11.73], [1.472, 2.885, 6.315], [2.26, 5.678, 11.844], [6.398, 8.499, 12.978], [5.901, 8.174, 14.557], [0.607, 7.782, 6.448], [4.92, 3.745, 10.234], [0.201, 0.11, 6.569], [8.424, 7.587, 10.486], [8.056, 3.663, 12.633], [9.524, 9.419, 17.318], [6.386, 1.747, 13.575], [3.027, 3.567, 15.808], [1.792, 2.91, 7.906], [9.182, 0.542, 6.258], [5.695, 8.104, 11.538], [7.468, 2.375, 9.533], [9.522, 5.233, 7.667], [5.92, 2.846, 9.292], [1.203, 2.119, 10.356], [10.381, 8.952, 9.003], [7.81, 1.194, 6.754], [5.103, 0.162, 6.79], [3.623, 8.076, 7.337], [0.633, 4.511, 9.625], [7.412, 1.755, 11.036], [5.194, 0.178, 8.398], [0.514, 9.245, 5.734], [6.644, 5.122, 7.341], [0.252, 3.848, 5.842], [9.777, 5.136, 6.08], [2.143, 1.258, 11.379], [0.641, 0.636, 14.894], [8.309, 4.967, 5.358], [8.24, 7.045, 16.583], [5.467, 8.488, 20.831], [5.468, 5.768, 20.647], [1.97, 7.023, 22.228], [1.969, 5.769, 20.647], [8.272, 4.636, 17.682], [3.93, 9.76, 16.648], [5.465, 1.768, 22.22], [7.18, 10.031, 19.047], [3.715, 0.474, 22.585], [9.391, 1.809, 17.124], [7.216, 9.605, 21.117], [0.217, 4.36, 21.134], [1.964, 3.243, 20.838], [0.254, 0.41, 16.782], [7.214, 2.915, 22.654], [8.964, 1.768, 22.222], [8.967, 3.246, 20.841], [6.609, 0.504, 16.734], [5.438, 6.969, 18.704], [7.166, 8.935, 15.246], [7.216, 8.169, 22.65], [1.96, 0.519, 20.633], [8.971, 5.774, 20.653], [8.964, 0.521, 20.634], [1.969, 8.49, 20.83], [10.39, 7.941, 14.355], [0.215, 2.914, 22.656], [5.465, 0.517, 20.632], [5.265, 2.633, 17.398], [3.717, 4.358, 21.127], [5.768, 1.866, 15.488], [5.607, 5.618, 17.302], [6.05, 1.168, 18.645], [3.718, 8.171, 22.649], [2.133, 5.827, 18.427], [7.419, 5.351, 15.951], [3.236, 2.427, 17.476], [3.966, 1.045, 15.721], [1.552, 1.457, 17.785], [5.468, 7.021, 22.229], [3.742, 5.221, 13.786], [4.076, 0.481, 18.321], [5.382, 8.551, 17.468], [7.214, 0.473, 22.589], [3.72, 5.726, 22.602], [2.818, 6.269, 16.407], [4.482, 7.16, 12.014], [6.022, 3.903, 15.28], [3.718, 9.606, 21.113], [3.457, 7.148, 18.963], [0.587, 6.815, 17.454], [7.218, 5.726, 22.607], [7.309, 2.62, 19.205], [8.968, 8.492, 20.839], [0.135, 4.495, 19.006], [9.097, 3.066, 18.529], [5.467, 3.242, 20.835], [0.225, 5.727, 22.61], [1.964, 1.768, 22.221], [5.954, 6.571, 14.86], [4.347, 5.069, 15.712], [7.567, 8.981, 17.325], [4.512, 8.863, 14.913], [0.219, 9.608, 21.115], [0.212, 0.473, 22.59], [8.97, 7.024, 22.235], [1.339, 7.588, 15.66], [7.217, 4.36, 21.132], [1.971, 9.256, 16.514], [3.715, 2.915, 22.65], [0.222, 8.171, 22.649], [8.896, 4.519, 14.913], [1.057, 0.419, 12.279], [7.379, 7.467, 18.897], [8.652, 8.955, 13.698], [0.57, 7.148, 12.122], [10.479, 5.084, 12.892], [1.984, 3.932, 13.236], [10.475, 2.696, 13.467], [9.211, 6.4, 18.428], [3.215, 4.142, 18.682]]}, "structure_after_r2SCAN": {"cell_angstrom": [10.5, 10.5, 28.0], "elements": "Si O O Si O O O O O O O O O O Si O O O O Si O Si O Si O O O Si O O Si O Si Si O O O O O Si O O Si Si Si Si Si O O O O O O Si Si O O O Si Si Si Si O O O O O O Si Si O O O O O Hf O O Hf Hf O O O Hf Hf O Hf O Hf O O Hf O O O O O O O O O O Hf Hf O Hf O Hf Hf Hf O O Hf O O O O O O O O Hf O O O O O O Hf O O Hf O Hf Hf O Hf O Hf Hf Hf O O O O O O Lu Lu O Lu O Lu O", "tags": "0110000011001011011111110101001001100110111010111110011011000011000001101222211212122212221112222212212111211111211122111211212112221111222121221111111111", "positions_angstrom": [[5.218, 5.362, 8.109], [2.416, 7.499, 13.551], [8.598, 3.614, 9.49], [4.324, 3.213, 6.22], [1.137, 1.319, 6.036], [6.629, 0.207, 6.239], [0.399, 10.289, 8.19], [4.559, 6.758, 7.55], [3.333, 3.574, 10.018], [2.857, 2.292, 12.418], [2.836, 3.386, 5.578], [2.194, 7.564, 6.766], [0.75, 8.392, 10.242], [7.838, 1.337, 8.356], [1.795, 3.366, 9.445], [9.15, 6.169, 10.055], [4.456, 1.588, 6.349], [8.82, 8.9, 9.584], [6.853, 7.425, 10.557], [0.102, 1.087, 13.379], [5.236, 5.297, 9.712], [4.204, 10.01, 9.538], [3.187, 0.459, 10.38], [6.909, 2.709, 12.23], [0.028, 6.51, 5.618], [9.157, 0.443, 13.286], [10.154, 7.907, 7.771], [3.373, 6.5, 12.68], [5.563, 3.87, 5.344], [4.366, 4.037, 7.643], [9.464, 4.1, 13.377], [4.326, 9.26, 6.398], [7.028, 4.199, 6.046], [9.605, 4.857, 9.214], [9.02, 7.784, 11.981], [3.38, 8.829, 8.762], [7.637, 2.713, 6.254], [5.194, 9.437, 10.679], [5.568, 3.534, 11.702], [1.472, 2.885, 6.315], [2.325, 5.71, 11.752], [6.426, 8.619, 12.887], [5.914, 8.36, 14.458], [0.607, 7.782, 6.448], [4.952, 3.759, 10.21], [0.201, 0.11, 6.569], [8.459, 7.589, 10.472], [8.125, 3.767, 12.536], [9.639, 9.621, 17.249], [6.499, 1.833, 13.51], [3.091, 3.741, 15.658], [1.792, 2.91, 7.906], [9.182, 0.542, 6.258], [5.752, 8.168, 11.456], [7.503, 2.4, 9.506], [9.522, 5.233, 7.667], [5.955, 2.869, 9.272], [1.223, 2.173, 10.364], [10.381, 8.952, 9.003], [7.81, 1.194, 6.754], [5.103, 0.162, 6.79], [3.623, 8.076, 7.337], [0.671, 4.552, 9.605], [7.473, 1.786, 11.008], [5.194, 0.178, 8.398], [0.514, 9.245, 5.734], [6.644, 5.122, 7.341], [0.252, 3.848, 5.842], [9.777, 5.136, 6.08], [2.176, 1.293, 11.354], [0.775, 0.799, 14.816], [8.309, 4.967, 5.358], [8.358, 7.287, 16.357], [5.648, 8.79, 20.646], [5.649, 6.071, 20.461], [2.151, 7.325, 22.043], [2.15, 6.072, 20.461], [8.418, 4.91, 17.539], [4.016, 9.977, 16.559], [5.646, 2.07, 22.034], [7.332, 10.306, 18.891], [3.896, 0.777, 22.399], [9.536, 2.061, 16.976], [7.397, 9.908, 20.931], [0.398, 4.663, 20.949], [2.145, 3.545, 20.652], [0.361, 0.608, 16.69], [7.394, 3.217, 22.469], [9.145, 2.07, 22.037], [9.148, 3.548, 20.656], [6.795, 0.786, 16.607], [5.581, 7.21, 18.536], [7.151, 9.176, 15.136], [7.397, 8.472, 22.465], [2.141, 0.821, 20.448], [9.152, 6.076, 20.467], [9.144, 0.823, 20.448], [2.15, 8.792, 20.645], [10.528, 8.09, 14.253], [0.396, 3.216, 22.47], [5.646, 0.819, 20.447], [5.352, 2.882, 17.275], [3.898, 4.66, 20.941], [5.881, 2.068, 15.365], [5.749, 5.836, 17.168], [6.207, 1.454, 18.486], [3.899, 8.473, 22.464], [2.273, 6.073, 18.242], [7.524, 5.564, 15.812], [3.33, 2.629, 17.338], [4.08, 1.244, 15.629], [1.655, 1.663, 17.692], [5.649, 7.324, 22.044], [3.858, 5.307, 13.669], [4.217, 0.707, 18.224], [5.514, 8.812, 17.344], [7.394, 0.775, 22.404], [3.901, 6.028, 22.416], [2.97, 6.468, 16.252], [4.551, 7.201, 11.882], [6.141, 4.096, 15.149], [3.899, 9.908, 20.927], [3.607, 7.404, 18.776], [0.748, 7.062, 17.258], [7.399, 6.029, 22.421], [7.487, 2.891, 19.035], [9.149, 8.794, 20.653], [0.32, 4.786, 18.824], [9.274, 3.346, 18.356], [5.648, 3.544, 20.65], [0.406, 6.029, 22.424], [2.144, 2.07, 22.036], [6.004, 6.759, 14.757], [4.466, 5.234, 15.587], [7.665, 9.241, 17.174], [4.507, 9.012, 14.831], [0.4, 9.91, 20.929], [0.393, 0.775, 22.404], [9.151, 7.327, 22.05], [1.536, 7.817, 15.487], [7.398, 4.662, 20.946], [2.073, 9.483, 16.432], [3.896, 3.218, 22.465], [0.403, 8.473, 22.463], [8.965, 4.613, 14.823], [1.078, 0.45, 12.229], [7.524, 7.734, 18.714], [8.713, 9.002, 13.658], [0.632, 7.194, 12.056], [10.563, 5.157, 12.842], [2.066, 3.983, 13.217], [10.512, 2.768, 13.374], [9.366, 6.704, 18.215], [3.353, 4.393, 18.49]]}, "run_times": ["melt and quench of 2 cells with the learned potential PET-MAD, 64 runs (154 atoms): 1,735 to 4,875 s each on 4 vCPUs (AMD EPYC, Intel Xeon).", "r²SCAN relaxation, 128 runs (154 atoms): 93 to 988 s each on 16 vCPUs (AMD EPYC, Intel Xeon).", "HSE06 single point, 4 runs (154 atoms): 385 to 633 s each on 16 vCPUs (AMD EPYC, Intel Xeon)."]}